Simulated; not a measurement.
{"formula": "Ba3Ca2Si2N6", "space_group": "C2/c", "property": "point defect", "of": {"defect": "Ca on Ba's site", "site": ["Ba", "4e", 0, 0.0964, 0.25]}, "method": {"name": "HSE06 supercell at one k-point, with the atoms held where r²SCAN left them after a search in PBEsol, and corrected for its size", "program": "VASP 6.6.1, with our DFT code for the band gap and the permittivities, and pydefect 0.10.1 for the correction", "known_error": "This sort of defect wasn't checked systematically, but donors' levels deeper than 0.1 eV were 0.3 eV from measured ones on average, and anion vacancies' 0.5 eV; it binds localised holes less deeply than our study in r²SCAN, by up to 2 eV in the widest gaps."}, "notes": ["An electron that might trap itself beside it wasn't sought. Only the nearest neighbours are listed, so longer bonds may be left out.", "The remaining notes are on the crystal's structure and ground state.", "The gap in r²SCAN is typically 20 to 30% too narrow, by our tests."], "caution": "Some of these results are doubtful; see the notes after them.", "structure": {"cell": {"a": 10.06, "b": 6.833, "c": 13.288, "beta": 101.51}, "sites": [["Ba", "4e", 0, 0.0964, 0.25], ["Ba", "8f", 0.0599, 0.2373, 0.9923], ["Ca", "8f", 0.152, 0.4406, 0.7174], ["Si", "8f", 0.221, 0.3511, 0.4205], ["N", "8f", 0.0637, 0.4535, 0.3707], ["N", "8f", 0.1671, 0.1036, 0.6613], ["N", "8f", 0.2126, 0.0908, 0.4461]], "relaxed_in": "r²SCAN", "starting_structure": "a calculated one from the Materials Project"}, "values": {"host_band_gap_eV": 2.63, "stable_charges": null, "transition_levels": [{"charges": "+1/0", "above_valence_band_eV": null, "below_conduction_band_eV": null}]}, "ground_state": {"method": "r²SCAN", "program": "our DFT code", "energy_above_hull_meV_per_atom": 0, "magnetic_order": "none"}, "notes_on_the_results": {"notes": ["Charges from +2 to −2 were calculated, in a supercell of 78 atoms whose images lie 10.1 Å apart. There, at one mean-value k-point, away from Γ, VASP relaxed 18 defect structures with PBEsol, and then, with r²SCAN, the best at each charge that the defect held. A relaxation stops, often at its first step in the second functional, once it is predicted to gain under 4 meV more in the first or 8 meV in the second, and that gain is counted. One that runs out of steps may have up to 50 meV left. The size correction (after Kumagai and Oba) uses a static permittivity of 16.4 to 19.9 by axis. Of two sites it is on the one that is lowest at a charge of 0, by 0.14 eV in PBEsol. Its other charges were started only there, and on another site its levels may differ.", "VASP then ran HSE06 on two of the defect's structures and on the perfect cell, with the atoms held. Those are the states that were stable in r²SCAN or might become so, and the hybrid hasn't tested any other charge. The valence-band top is the perfect cell's highest level, moved by r²SCAN's step from its k-point to the true top, and the gap of 2.6 eV is HSE06's by our DFT code.", "A carrier is widely spread in the hybrid. In so small a cell its exchange with itself and the size correction then make its level too deep, so that isn't settled.", "As the Fermi level rises through the gap, the defect's charge seems to go from +1 to 0. (+1/0) isn't settled, and came out 0.09 eV above the valence-band top and 2.54 eV below the conduction-band bottom. No negative state was found to be stable in the gap.", "Counting from the valence-band top, the study from r²SCAN's energies, in the same gap, has (+1/0) at 0.20 eV. That study's energy at a charge of +1 isn't plain r²SCAN's, whose self-interaction tends to spread a carrier. The trapped hole's energy is taken from its orbital, as calculated in the same structure without that carrier.", "At a charge of 0, it has 6 N at 2.46 to 3.13 Å, where Ba had 6 N at 2.62 to 3.02 Å. At a charge of +1, with one unpaired electron and 55% of the atoms' spin on two N, it has 5 N at 2.47 to 3.02 Å, where Ba had 6 N at 2.62 to 3.02 Å (of which 1 N is now 3.28 Å away).", "At a charge of +1 a carrier has a wide orbital, which in so small a cell gains up to 0.10 eV too much by exchange with itself, so it may be bound that much less.", "HSE06 often makes so wide a gap too narrow, by a few tenths of an eV or, in the widest, by over 2 eV, so levels may lie further from one edge or both than is given, and one just inside the true gap may be missed."]}, "run_times": {"this_property": ["Our DFT code, r²SCAN single point (26 atoms, 24 k-points): 15 s on 4 vCPUs (AMD EPYC).", "Our DFT code, HSE06 single point with band energies (26 atoms, 30 k-points, bands at 2 k-points): 3.7 min on 16 vCPUs (AMD EPYC).", "Our DFT code, r²SCAN single point with band energies (26 atoms, 42 k-points, bands at 4 k-points): 9 s on 16 vCPUs (AMD EPYC).", "Our DFT code, r²SCAN DFPT Γ-point phonons, permittivity and Born charges with their ground state (26 atoms, 36 k-points, further k-points of its own for the field's response): 2.3 min on 16 vCPUs (AMD EPYC).", "pydefect, finite-size charge corrections, 21 runs: 2 to 5 s each on 4 vCPUs, summing to 59 s.", "Its runs, timed or not, include those on the perfect crystal, and the semilocal search for the defect's structures."]}}